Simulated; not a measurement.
{"formula": "Ba2PdP3", "space_group": "P2_1/c", "property": "plasma frequency and Fermi velocity", "method": {"name": "r²SCAN+rVV10", "program": "The DFT code and BoltzTraP2 26.3.1", "known_error": "In our tests on 28 metals, its plasma frequencies missed the measured ones by 13% in the median and were mostly too high, most of all in the magnets Fe and FeSn, at 1.7 and 2.6 times the measured."}, "notes": ["BoltzTraP2 interpolated the bands from 5428 irreducible k-points. The sums over the Fermi surface are at 300 K, without spin–orbit coupling. The plasma frequency is Drude's, unscreened. All electrons are taken to have one mean free path λ, which isn't calculated. Correlations that make electrons heavier are left out."], "values": {"plasma_frequency_eV": 1.79, "rms_fermi_velocity_1e5_m_per_s": 2.67, "resistivity_times_mean_free_path_1e-16_ohm_m2": 47.9, "lowest_plasma_frequency_eV": 1.04, "highest_plasma_frequency_eV": 2.29, "resistivity_times_mean_free_path_along_best_axis_1e-16_ohm_m2": 32.3, "resistivity_times_mean_free_path_along_worst_axis_1e-16_ohm_m2": 92.1}, "structure": {"cell": {"a": 6.451, "b": 7.202, "c": 12.822, "beta": 91.89}, "sites": [["Ba", "4e", 0.1214, 0.2446, 0.1629], ["Ba", "4e", 0.3321, 0.7491, 0.5609], ["Pd", "4e", 0.3843, 0.6, 0.3065], ["P", "4e", 0.1845, 0.108, 0.9047], ["P", "4e", 0.1853, 0.0918, 0.4046], ["P", "4e", 0.4031, 0.5733, 0.808]], "relaxed_in": "r²SCAN+rVV10", "starting_structure": "a calculated one from the Materials Project"}, "ground_state": {"method": "r²SCAN+rVV10", "program": "dft", "energy_above_hull_meV_per_atom": 0, "magnetic_order": "none"}, "notes_on_the_results": {"notes": ["The plasma frequency is 2.29 eV along b, 1.83 at 40° from c and 1.04 at 40° from the normal to the bc plane, with a root mean square of 1.79.", "The resistivity times λ is 32.3 × 10⁻¹⁶ Ω m² along b, 48.2 at 32° from c and 92.1 at 32° from the normal to the bc plane, with a harmonic mean of 47.9."]}, "run_times": {"this_property": ["r²SCAN+rVV10 single point with band energies, 18 runs (24 atoms, 72 k-points): from 32 s (bands at 112 k-points) to 4.3 min (bands at 905 k-points) on 16 vCPUs (AMD EPYC), summing to 46 min.", "BoltzTraP2, band interpolation and Boltzmann transport, 5 runs (24 atoms, 7 bands): from 2 s (45 irreducible k-points) to 13 s (1,974 irreducible k-points) on 4 vCPUs (AMD EPYC), summing to 22 s.", "BoltzTraP2, band interpolation and Boltzmann transport (24 atoms, 7 bands, 5,428 irreducible k-points): 81 s on 32 vCPUs (AMD EPYC).", "Together these used 13 vCPU-hours."]}}